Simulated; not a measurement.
{"formula": "La8Bi5Se", "space_group": "I-4", "property": "magnetic ground state among collinear orders", "method": {"name": "r²SCAN+rVV10", "program": "dft", "known_error": "On metals with no moment on V to Ni or in an f shell in our tests, it told rightly whether a magnet has a net moment or is an antiferromagnet in 4 of 7, gave moments to 7 of 18 that have no magnetic order, and made weak magnets' moments several times too large. Its competing phases and elements may have used any of our builds. Put on one zero, their energies agreed within 0.13 meV per atom in nine of ten, but about one magnetic run in fifty ended in another state."}, "notes": ["The moments are spins alone, and a site's is that within a sphere whose radius is about 0.4 of its atom's shortest bond.", "A label such as La1 counts that element's sites, in the structure's order.", "The values with spin–orbit coupling rest on a further run, with no atom moved and the spins started along c. All the others leave it out."], "caution": "Some of these results are doubtful; see the notes after them.", "structure": {"cell": {"a": 9.679, "c": 9.808}, "sites": [["La", "8g", 0.0711, 0.3211, 0.9461], ["La", "8g", 0.0727, 0.196, 0.2974], ["Bi", "2a", 0, 0, 0], ["Bi", "8g", 0.118, 0.2451, 0.6246], ["Se", "2c", 0, 0.5, 0.25]], "relaxed_in": "r²SCAN+rVV10", "starting_structure": "a calculated one from the Alexandria database"}, "values": {"magnetic_order": "ferromagnetic", "kind_of_order_is_decided_in_this_method": false, "net_moment_μB_per_formula_unit": 2.29, "magnetisation_T": 0.058, "site_moments_μB": {"La1": 0.12, "La2": 0.1}, "spin_polarisation_at_fermi_level_percent": -21, "with_spin_orbit": {"sizes_of_spin_moments_μB": {"La": 0.15}, "net_spin_moment_μB_per_formula_unit": 3.0}, "without_it_on_the_same_k_points": {"sizes_of_spin_moments_μB": {"La": 0.15}, "net_spin_moment_μB_per_formula_unit": 3.01}, "list_of_orders": [{"order": "no moments", "energy_meV_per_magnetic_atom": -0.3}, {"order": "parallel spins", "energy_meV_per_magnetic_atom": 0}]}, "ground_state": {"method": "r²SCAN+rVV10", "program": "dft", "energy_above_hull_meV_per_atom": 60}, "notes_on_the_results": {"notes": ["By their coarse meshes of k-points, the list's energies can be several meV off.", "The polarisation is averaged over about 0.1 eV, and is negative since it favours the minority spin.", "The magnetic order is undecided, since the lowest states are too close to rank with confidence. One of them has no moments, and the values are for another. The pairs that Se bridges at over 140° are La–Se–La at 6.05 Å (163°). DFT often gives a metal weak moments that the real one lacks, so this one's may not be real.", "No state is clearly lower than this one, of those found from eight collinear starts. The list's distances and energies, per La, are from rougher runs with fewer k-points, on the structure relaxed from parallel spins. With the full k-points, and relaxed only where that promised a gain, the best other state lies 3.2 meV per La higher. One rougher run, whose opposed spins are slight within the atomic spheres, ended 0.4 meV per La below parallel spins, and isn't counted among the other states."]}}